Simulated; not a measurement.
{"film": "amorphous In–Zn oxide (In:Zn = 1:1)", "defect": "an oxygen vacancy", "method": "Plane-wave PAW DFT in VASP 6.6.1, with the potentials In_d, Ga_d_GW, Zn, O and H, at 450 eV, in a periodic amorphous cell of about 72 metal atoms, made self-consistent at the one k-point (¼, ¼, ¼). Each run begins with a rough one in PBEsol, which in a charged cell gives a BRMIX warning, as it starts from neutral atoms. Every run is a single point at a structure that r²SCAN relaxed in our DFT code, in a cell that a learned potential had quenched. A defect's structure is a minimum from a search about one site. It needn't be the lowest there, nor its charge the stable one. The cell has one defect for about 100 O, and a uniform background cancels any charge. Its O are matched to the perfect film's by the least movement, which also names any vacant site, and a distance from the defect is from the nearest of that site and its H. r²SCAN and LAK are meta-GGAs, and HSE06 is a screened hybrid. A quadrupole coupling, as NMR sees it, is C_Q = eQV_zz/h, where V_zz is the largest principal value in size of the electric field gradient at the nucleus, with the atoms at rest and no spin. η is that tensor's asymmetry, from 0 to 1, and near 1 the sign of C_Q means little. Q is 2.85783 for ²H, −25.58 for ¹⁷O, 772 for ¹¹⁵In, 107 for ⁷¹Ga and 122 for ⁶⁷Zn, in mb (Pyykkö, Mol. Phys. 116, 1328, 2018), the last good to 8%. The cores are frozen, so their polarisation is left out. The atoms described are any H, any hydroxyl's O, the nearest metal to any H on metal and, where electrons are trapped, the nearby metal or pair of metals whose spheres gain most s electrons in r²SCAN. Beside an H, those must also match the metals that hold the electrons in our DFT code. If that leaves no O or no metal, the most changed one is added, which is that within 4 Å whose 1s level the defect moves most, up or down. In, Ga and Zn count as bonded to O within 2.65, 2.35 and 2.5 Å, and to H within 2.45, 2.2 and 2.25, and H to O within 1.3.", "film's_making": "The film is modelled by 7 cubic, periodic and stoichiometric cells of 162 atoms, with no surface and no hydrogen of their own. A learned potential cooled each from a melt, at 10 K/ps from 1,900 to 700 K, at no pressure. 5 more of this film's cells were dropped for beginning to crystallise. r²SCAN relaxed the cells to zero pressure, though a cube keeps a shear stress of about 1 GPa, and aged them: it put a vacancy (neutral, and +2) or a proton at each O, or a hydride beside each metal atom, relaxed, undid that and relaxed again, and kept any form that was over 0.04 eV lower with no O–O or metal–metal bond. A wider search can still find lower ones. A sputtered or ALD film isn't made so, and its structure may differ.", "known_errors": "Against PySCF's r²SCAN with all electrons in 11 small molecules, the gradients at In, Ga and Zn were on average 10 to 12% too small with the usual potentials, and 2 to 4% with semicore ones, which free the next s and p shells. With either they were about 4% too small at O, and 3% too large at H. In four cells of amorphous InGaZnO₄, semicore potentials raised In's by 10%, Ga's by 9% and Zn's by 4%. No value here is corrected for that. In five defects' cells with the usual potentials, a cutoff of 600 eV or four k-points moved an element's in r²SCAN by under 1% on average. No larger cell was tried, and no second code has repeated a film.", "lab_check": "Against seven measured couplings of Zn, Ga and O in crystalline oxides and hydroxides, r²SCAN's median miss was 20%, which misses our bar of 15%, LAK's 20% and HSE06's 18%. r²SCAN's were 20 to 26% too small at three Ga, 43% at the one Zn, and up to 17% too large at three O. With semicore potentials, which we tried afterwards, its median miss was 18%. We found none at In or H, or in a film.", "series": "Quadrupole couplings: oxygen vacancies in amorphous In–Zn oxide (In:Zn = 1:1)", "cell": {"name": "cell 7, site 151", "atoms_with_no_defect": "In36 Zn36 O90", "side_Å": 12.81, "film's_density_g/cm³": 6.32}, "charge": "+2", "metals_about_the_vacant_site_in_the_perfect_film": "InZn3", "atoms_within_4_Å_of_the_defect_or_described_below,_by_their_numbers_in_this_cell,_xyz_in_Å": "the vacant site: 0.00 0.00 0.00; In 23: 1.28 -0.60 1.32; O 105: -0.74 -0.95 1.59; Zn 46: -2.11 -0.41 0.15; O 84: -2.12 1.34 -0.71; Zn 47: 0.14 -2.19 -1.42; O 76: 2.61 0.41 0.03; Zn 59: 0.13 2.37 1.91; O 143: 1.39 0.91 2.71; Zn 41: 2.71 -0.16 -1.84; O 158: 0.22 -3.30 0.08; O 107: -0.66 -1.62 -2.95; O 137: -2.67 -2.18 -0.18; O 104: 0.70 2.98 -1.63; O 150: 2.01 -1.98 -2.10; O 101: 2.67 -2.10 1.12; O 155: -3.23 0.38 1.71; O 142: -1.28 3.31 0.98; In 15: -1.77 -0.04 3.26; In 26: -1.34 3.32 -1.28; Zn 67: -2.88 2.24 1.11; O 148: 1.60 3.32 1.10; In 31: -1.59 -3.36 1.13; Zn 61: 3.16 2.35 0.27", "about_this_form": ["A wider search in r²SCAN has since found a lower form at this site and charge.", "The film doesn't go back once this defect is undone, so its changes include a lasting rearrangement."], "nuclei": [{"nucleus": "¹⁷O of atom 84", "is": "the most changed O within 4 Å", "neighbours_(and_how_many_O_each_metal_has)": "Zn at 1.93 Å (4 O), Zn at 1.95 Å (4 O), Zn at 2.17 Å (4 O), In at 2.20 Å (5 O)", "from_the_defect_Å": 2.61, "in_the_perfect_film": "Zn at 1.89 Å (4 O), Zn at 1.96 Å (4 O), In at 2.11 Å (5 O)", "moved_from_there_Å": 0.68, "in_the_perfect_film_in_r²SCAN": {"C_Q_MHz": -4.43, "η": 0.52}, "C_Q_MHz": {"r²SCAN": -3.55, "LAK": -3.36, "HSE06": -3.75}, "η": {"r²SCAN": 0.45, "LAK": 0.42, "HSE06": 0.45}}, {"nucleus": "⁶⁷Zn of atom 47", "is": "the most changed metal within 4 Å", "neighbours": "O at 1.82, 1.86 and 2.00 Å; nearest metal Zn at 2.81 Å", "from_the_defect_Å": 2.62, "in_the_perfect_film": "O at 1.88, 1.97, 2.03 and 2.10 Å; nearest metal Zn at 2.89 Å", "moved_from_there_Å": 0.57, "in_the_perfect_film_in_r²SCAN": {"C_Q_MHz": -21.9, "η": 0.27}, "C_Q_MHz": {"r²SCAN": 53.5, "LAK": 54.1, "HSE06": 54.6}, "η": {"r²SCAN": 0.65, "LAK": 0.64, "HSE06": 0.71}}], "other_atoms_within_4_Å": {"columns": "the atom (and its neighbours), its distance from the defect in Å, C_Q in MHz in the perfect film in r²SCAN, the same here in r²SCAN, LAK and HSE06, and η here in r²SCAN", "rows": ["In 23 (4 O, was 5 O) 1.94 237 337 330 356 0.61", "O 105 (In3Zn) 2.00 2.16 -3.54 -3.38 -3.80 0.46", "Zn 46 (4 O) 2.16 -21.0 -25.3 -25.6 -26.8 0.70", "O 76 (In2Zn2) 2.64 1.12 -1.98 -1.88 -2.10 0.93", "Zn 59 (4 O) 3.05 -18.1 50.7 51.5 50.5 0.08", "O 143 (InZn3, was InZn2) 3.17 3.49 2.42 2.25 -2.55 0.98", "Zn 41 (4 O) 3.28 16.7 16.7 17.1 17.0 0.68", "O 158 (InZn2) 3.30 -3.54 3.38 -3.26 3.50 0.96", "O 107 (InZn2) 3.43 1.99 3.79 3.61 3.94 0.58", "O 137 (In2Zn) 3.46 5.26 4.87 4.51 5.13 0.01", "O 104 (In2Zn, was In2Zn2) 3.47 -2.71 5.30 4.89 5.56 0.53", "O 150 (Zn4) 3.52 -2.06 2.30 2.22 2.34 0.45", "O 101 (In2Zn2) 3.58 2.65 2.95 2.84 3.05 0.43", "O 155 (In2Zn2) 3.67 -3.66 -3.69 -3.51 -3.91 0.47", "O 142 (In2Zn2) 3.68 2.05 -1.51 -1.45 -1.61 0.77", "In 15 (5 O) 3.71 -194 143 141 149 0.14", "In 26 (5 O) 3.80 228 -235 -231 -249 0.93", "Zn 67 (4 O) 3.81 21.2 37.2 38.0 37.5 0.21", "O 148 (InZn3) 3.84 -2.99 3.05 2.97 3.18 0.93", "In 31 (6 O) 3.89 134 287 285 303 0.44", "Zn 61 (4 O) 3.94 -15.5 17.7 18.2 -18.0 0.96"]}, "run_times": ["r²SCAN ground state, with core levels and field gradients, in VASP, 2 runs (161 to 162 atoms): 746 to 1,012 s each on 16 vCPUs (AMD EPYC, Intel Xeon).", "LAK ground state, with core levels and field gradients, in VASP (161 atoms): 742 s on 16 vCPUs (Intel Xeon).", "HSE06 ground state, with core levels and field gradients, in VASP (161 atoms): 1,825 s on 16 vCPUs (AMD EPYC)."]}